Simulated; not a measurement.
{"formula": "BaHg2F6", "space_group": "P-31m", "property": "electric field gradients and quadrupole couplings", "method": {"name": "r²SCAN", "program": "dft", "known_error": "These runs use's own PAW data, which differ from the ground state's."}, "notes": ["The gradients are for atoms at rest. Vzz is the tensor's principal value of largest size. A coupling is the size of eQVzz/h, for the isotope's tabulated quadrupole moment Q (Stone, IAEA, INDC(NDS)-0833, 2021).", "Spin–orbit coupling is left out, which can move the gradients at and beside Hg. In our tests it moved some heavy elements' by next to nothing, and Bi's in Bi₂Se₃ by over half.", "We haven't compared a gradient at Hg with measurement, so the known error doesn't cover it.", "The remaining notes are on the crystal's structure and ground state.", "The gap of a halide in r²SCAN is typically 25 to 35% too narrow, by our tests.", "With spin–orbit coupling a gap in r²SCAN is usually too narrow, so it needn't be nearer the real one than the gap without."], "structure": {"cell": {"a": 6.069, "c": 5.43}, "sites": [["Ba", "1a", 0, 0, 0], ["Hg", "2d", "1/3", "2/3", 0.5], ["F", "6k", 0.3507, 0, 0.2789]], "relaxed_in": "r²SCAN", "starting_structure": "a calculated one from the Alexandria database"}, "values": {"sites": {"Ba": {"Vzz_1e21_V_per_m2": -0.27, "asymmetry": 0.0, "isotope": "137Ba", "quadrupole_coupling_size_MHz": 1.55, "highest_NQR_line_MHz": 0.774}, "Hg": {"Vzz_1e21_V_per_m2": 7.8, "asymmetry": 0.0, "Vzz_axis": "along c", "isotope": "201Hg", "quadrupole_coupling_size_MHz": 73.0, "highest_NQR_line_MHz": 36.5}, "F": {"Vzz_1e21_V_per_m2": -6.65, "asymmetry": 0.37}}}, "ground_state": {"method": "r²SCAN", "program": "dft", "energy_above_hull_meV_per_atom": 75, "magnetic_order": "none"}, "run_times": {"this_property": ["r²SCAN single point with electric field gradients (9 atoms, 252 k-points): 17 s on 4 vCPUs (Intel Xeon)."]}}